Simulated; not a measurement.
{"material": "amorphous SiO₂/largely crystalline HfO₂ with an oxide layer of 50% Mo and 50% P", "family": "dipole layers between amorphous silica and largely crystalline hafnia", "design": {"dopant": "Mo", "codopant": "P", "share": 50}, "added_cations_1e14_per_cm2": {"Mo": 3.63, "P": 3.63}, "method": "Learned potentials made this structure. NEP89 quenched the two films, and PET-MAD relaxed them, and then, with every mass set to 25 u, melted the middle of the stack at 5000 K, held it at 3200 K for 4.5 ps, cooled it to 1400 K in 9 ps and then to 100 K, and relaxed it. r²SCAN at 500 eV (PAW, Γ point, dipole correction) then relaxed it for up to 12 steps, towards 0.12 eV/Å. Atoms tagged 0 stayed where the potentials put them, and those tagged 2 moved as one body. The undoped stacks' and crystalline oxides' values were calculated beforehand in the DFT code, with the same PAW files. A threshold shift is the vacuum step of a blank, which is the same stack with a layer of HfO₂, less this stack's. In trials with P alone, no chain of bonds joined the silica to the hafnia in 3 of 16 cells. The shift of such a cell is that of two separate faces with the oxide between them, and not of a bonded gate stack.", "check_against_measurements": "This method missed its check: for six elements, differences between mean shifts were 0.32 V off, where 0.25 was allowed and predicting no change gives 0.44. That supports a large change's direction, and not its size. The other quantities are unchecked. No measured shift was compared for Mo. No measured shift was compared for P.", "limits": "There is no silicon channel, gate metal or fixed charge, and the layer was put at the interface by hand. The potentials have no explicit long-range electrostatics. PET-MAD's energies favour large dipoles more than r²SCAN's do, so it probably exaggerates differences between layers. The slab's free faces can set its gap. The melt's height is fixed by an assumed volume for each oxide, which the added thickness mostly repeats.", "note": "This is one small glass. Its step scatters from glass to glass by 0.6 to 1.2 V, depending on the layer, so only the mean of many is a prediction. A state's shares are as the DFT code divides it among the atoms, and another division would give other shares.", "zero_of_the_shifts": "The blank only adds HfO₂ to HfO₂, which should shift nothing, yet its vacuum step lies 0.26 ± 0.05 V from that of the stack with no layer, for an unknown cause. So the zero of these shifts is unsure by about that much, and those from the blank were mostly more negative than the measured ones.", "threshold_shift_of_all_cells_V": {"mean": -0.335, "standard_error": 0.084, "cells": 124, "mean_from_the_stack_with_no_layer": -0.061}, "r2SCAN": {"vacuum_step_hafnia_less_silica_eV": -1.653, "slab_gap_eV": 3.065, "highest_filled_state_shares": {"Si": 0.0, "O": 0.96, "Hf": 0.02, "Mo": 0.01, "P": 0.01}, "lowest_empty_state_shares": {"Si": 0.0, "O": 0.4, "Hf": 0.07, "Mo": 0.53, "P": 0.0}, "threshold_shift_V": 0.802, "largest_force_left_eV_per_angstrom": 0.091, "dopants": {"Mo": {"effective_coordination_number": 3.97, "oxygen_bond_angstrom": 1.785, "share_of_its_oxygens_on_Si": 0.0, "share_of_its_oxygens_on_Hf": 0.74}, "P": {"effective_coordination_number": 3.87, "oxygen_bond_angstrom": 1.532, "share_of_its_oxygens_on_Si": 0.0, "share_of_its_oxygens_on_Hf": 0.79}}, "Si_O_Si_bridges": 48, "oxygens_on_one_Si": 0, "O_O_bonds": 0}, "structure_from_the_learned_potentials": {"cell_angstrom": [10.5, 10.5, 31.0], "elements": "Si O Si O O O O O O Si O O O O Si Si O Si O Si O O O O Si O Si Si O O Si O O Si Si Si O O O Si O Si O O O Si Si Si Si O O O O O O O O O O O Si Si O O Si O O Si O O O O O O O Hf Hf O O Hf O O O Hf O O Hf O Hf O O Hf O Hf O O Hf Hf O O Hf O O Hf O O O O Hf Hf Hf O O O O O Hf O Hf O O O O O O O O Hf Hf O O O Hf Hf Hf O O O O O O Hf Hf O O O O O O O O O O O O O O O O Mo Mo O P O O O P Mo P O O P O Mo", "tags": "000101000011010100011110011110011111011001010010000110010001110111100011112121111121212121212111112212112121222211122122222112111221221212221222111111111111111111111111111111", "positions_angstrom": [[9.522, 5.212, 6.597], [1.116, 10.161, 7.808], [8.882, 2.516, 6.59], [1.524, 9.893, 11.87], [2.77, 6.05, 5.765], [8.235, 2.939, 12.633], [8.828, 3.955, 5.813], [6.67, 3.954, 9.163], [2.35, 8.626, 5.882], [1.227, 9.735, 6.218], [0.423, 7.545, 12.628], [9.17, 5.516, 12.636], [7.623, 1.512, 6.323], [4.602, 8.305, 10.228], [9.323, 7.994, 6.537], [3.39, 4.424, 9.34], [2.025, 3.406, 5.502], [4.542, 7.228, 9.048], [2.175, 1.933, 7.553], [2.687, 0.404, 11.334], [8.596, 1.207, 10.685], [0.771, 1.878, 9.703], [2.381, 1.935, 11.748], [5.944, 7.46, 8.229], [6.15, 8.318, 6.849], [4.088, 10.314, 11.874], [9.424, 7.068, 12.183], [10.283, 8.042, 9.595], [2.786, 0.311, 9.7], [8.635, 5.38, 7.965], [1.447, 2.0, 6.096], [7.387, 9.382, 10.641], [6.22, 2.12, 11.103], [7.232, 9.211, 12.259], [9.256, 4.048, 11.935], [1.344, 2.868, 10.899], [1.71, 0.561, 5.375], [4.279, 3.115, 9.659], [5.79, 8.539, 12.592], [3.375, 7.465, 6.333], [9.518, 6.581, 5.754], [7.566, 1.631, 11.879], [7.717, 8.217, 6.429], [4.251, 5.76, 9.69], [3.365, 7.484, 7.958], [2.111, 4.739, 6.478], [1.586, 8.264, 11.761], [8.258, 4.146, 8.94], [6.875, 0.624, 7.489], [3.033, 4.495, 7.774], [9.944, 7.774, 8.043], [7.347, 0.282, 12.795], [0.238, 3.404, 11.948], [5.924, 9.937, 6.942], [8.842, 2.826, 8.188], [9.923, 9.587, 9.937], [4.935, 7.755, 5.878], [0.576, 4.932, 6.977], [10.242, 9.147, 5.848], [1.3, 7.85, 10.178], [8.493, 10.304, 9.883], [5.808, 2.656, 9.621], [5.98, 1.523, 8.482], [9.349, 7.104, 10.548], [4.407, 8.722, 11.771], [8.902, 4.277, 10.386], [8.358, 8.156, 12.779], [1.67, 0.915, 8.705], [10.326, 1.927, 6.218], [8.086, 10.448, 8.334], [2.064, 4.185, 10.252], [3.093, 7.868, 12.255], [9.538, 5.411, 17.651], [6.575, 5.008, 19.834], [1.53, 4.636, 25.621], [2.79, 8.181, 21.58], [8.535, 6.081, 24.09], [2.777, 3.77, 15.178], [0.831, 8.818, 21.494], [10.081, 8.724, 17.652], [5.262, 5.546, 21.944], [8.991, 0.864, 21.994], [6.778, 2.245, 23.615], [10.048, 10.119, 20.661], [1.524, 2.192, 25.558], [3.586, 3.133, 20.475], [3.279, 3.488, 25.197], [8.323, 6.018, 21.981], [6.78, 3.495, 25.201], [8.545, 8.787, 21.839], [5.033, 9.887, 25.617], [9.951, 7.226, 21.418], [10.277, 7.488, 23.6], [5.189, 6.511, 20.054], [6.764, 2.493, 20.302], [0.496, 10.236, 18.781], [7.036, 4.46, 21.649], [1.038, 3.255, 16.369], [6.783, 10.215, 23.804], [8.536, 9.893, 25.615], [3.429, 1.187, 21.213], [3.283, 4.959, 23.805], [3.071, 9.877, 20.63], [6.629, 9.275, 21.921], [10.28, 10.214, 23.794], [1.067, 3.693, 21.33], [3.278, 2.238, 23.609], [0.811, 7.122, 18.158], [5.033, 0.83, 24.095], [10.283, 8.742, 25.183], [1.531, 0.826, 24.082], [10.272, 2.242, 23.603], [1.379, 1.083, 21.898], [1.427, 2.175, 18.05], [9.496, 8.394, 19.648], [8.531, 2.2, 25.567], [5.033, 6.078, 24.094], [4.408, 2.668, 17.164], [3.284, 8.74, 25.187], [6.793, 7.493, 23.608], [3.287, 7.486, 23.605], [3.285, 10.211, 23.797], [5.027, 4.639, 25.625], [0.858, 9.545, 16.419], [3.162, 6.814, 20.212], [1.533, 7.445, 25.553], [8.852, 3.54, 21.777], [7.706, 3.391, 15.876], [5.324, 3.478, 18.789], [8.543, 7.449, 25.566], [6.782, 4.966, 23.812], [5.125, 8.155, 21.353], [8.531, 0.834, 24.089], [1.532, 6.073, 24.086], [2.46, 4.808, 20.315], [5.026, 2.196, 25.571], [4.151, 5.062, 18.956], [5.038, 7.446, 25.564], [8.532, 4.643, 25.622], [10.282, 4.96, 23.801], [10.203, 5.75, 19.999], [6.788, 8.743, 25.193], [10.278, 3.489, 25.193], [1.534, 9.887, 25.608], [8.433, 5.246, 15.404], [1.608, 1.445, 15.695], [3.268, 10.499, 17.578], [4.954, 1.19, 19.433], [1.359, 4.724, 18.524], [6.36, 7.245, 15.78], [7.146, 1.186, 18.242], [4.237, 1.33, 14.617], [0.482, 5.256, 15.658], [9.561, 7.374, 16.096], [8.4, 9.835, 17.139], [6.812, 3.77, 17.515], [10.042, 1.753, 19.991], [7.056, 10.356, 20.246], [3.852, 7.792, 16.656], [4.305, 2.838, 15.36], [10.252, 2.486, 21.556], [5.14, 0.519, 22.059], [9.655, 5.87, 16.045], [5.872, 3.591, 14.844], [5.99, 7.642, 18.595], [1.474, 6.328, 21.936], [7.26, 0.29, 16.911], [5.48, 8.134, 16.904], [6.458, 1.118, 19.674], [7.398, 1.298, 15.814], [5.937, 10.022, 16.76], [0.241, 5.796, 18.585], [9.636, 2.911, 16.167], [1.683, 0.479, 17.273]]}, "structure_after_r2SCAN": {"cell_angstrom": [10.5, 10.5, 31.0], "elements": "Si O Si O O O O O O Si O O O O Si Si O Si O Si O O O O Si O Si Si O O Si O O Si Si Si O O O Si O Si O O O Si Si Si Si O O O O O O O O O O O Si Si O O Si O O Si O O O O O O O Hf Hf O O Hf O O O Hf O O Hf O Hf O O Hf O Hf O O Hf Hf O O Hf O O Hf O O O O Hf Hf Hf O O O O O Hf O Hf O O O O O O O O Hf Hf O O O Hf Hf Hf O O O O O O Hf Hf O O O O O O O O O O O O O O O O Mo Mo O P O O O P Mo P O O P O Mo", "tags": "000101000011010100011110011110011111011001010010000110010001110111100011112121111121212121212111112212112121222211122122222112111221221212221222111111111111111111111111111111", "positions_angstrom": [[9.522, 5.212, 6.597], [1.116, 10.161, 7.808], [8.882, 2.516, 6.59], [1.527, 9.888, 11.85], [2.77, 6.05, 5.765], [8.26, 2.898, 12.66], [8.828, 3.955, 5.813], [6.67, 3.954, 9.163], [2.35, 8.626, 5.882], [1.227, 9.735, 6.218], [0.423, 7.546, 12.626], [9.176, 5.512, 12.643], [7.623, 1.512, 6.323], [4.604, 8.303, 10.225], [9.323, 7.994, 6.537], [3.387, 4.425, 9.339], [2.025, 3.406, 5.502], [4.542, 7.228, 9.048], [2.175, 1.933, 7.553], [2.69, 0.396, 11.316], [8.592, 1.208, 10.661], [0.768, 1.873, 9.703], [2.381, 1.925, 11.745], [5.944, 7.46, 8.229], [6.15, 8.318, 6.849], [4.101, 10.316, 11.828], [9.426, 7.067, 12.187], [10.284, 8.032, 9.598], [2.795, 0.318, 9.686], [8.635, 5.38, 7.965], [1.447, 2.0, 6.096], [7.389, 9.377, 10.634], [6.221, 2.138, 11.096], [7.232, 9.206, 12.249], [9.261, 4.042, 11.945], [1.348, 2.861, 10.893], [1.71, 0.561, 5.375], [4.274, 3.116, 9.65], [5.792, 8.54, 12.586], [3.375, 7.465, 6.333], [9.518, 6.581, 5.754], [7.562, 1.625, 11.847], [7.717, 8.217, 6.429], [4.246, 5.762, 9.692], [3.365, 7.484, 7.958], [2.111, 4.739, 6.478], [1.592, 8.26, 11.76], [8.258, 4.146, 8.94], [6.875, 0.624, 7.489], [3.033, 4.495, 7.774], [9.944, 7.774, 8.043], [7.35, 0.285, 12.768], [0.236, 3.39, 11.941], [5.924, 9.937, 6.942], [8.842, 2.826, 8.188], [9.927, 9.58, 9.941], [4.935, 7.755, 5.878], [0.576, 4.932, 6.977], [10.242, 9.147, 5.848], [1.301, 7.838, 10.18], [8.498, 10.295, 9.876], [5.802, 2.662, 9.61], [5.98, 1.523, 8.482], [9.347, 7.097, 10.554], [4.408, 8.723, 11.767], [8.882, 4.254, 10.403], [8.359, 8.156, 12.779], [1.67, 0.915, 8.705], [10.326, 1.927, 6.218], [8.086, 10.448, 8.334], [2.059, 4.181, 10.247], [3.098, 7.872, 12.256], [9.935, 4.64, 17.344], [6.965, 4.149, 19.526], [1.952, 3.711, 25.348], [3.194, 7.318, 21.312], [8.957, 5.156, 23.818], [2.974, 3.011, 14.849], [1.208, 7.925, 21.181], [10.271, 7.915, 17.341], [5.693, 4.672, 21.671], [9.351, -0.097, 21.764], [7.2, 1.32, 23.342], [10.335, 9.183, 20.388], [1.945, 1.267, 25.285], [3.806, 2.274, 20.166], [3.7, 2.563, 24.924], [8.804, 5.087, 21.665], [7.202, 2.57, 24.928], [8.936, 7.856, 21.5], [5.455, 8.961, 25.344], [10.411, 6.275, 21.098], [10.699, 6.563, 23.327], [5.558, 5.631, 19.768], [7.087, 1.653, 20.112], [0.626, 9.412, 18.472], [7.443, 3.581, 21.342], [1.159, 2.543, 15.91], [7.205, 9.29, 23.531], [8.958, 8.968, 25.342], [3.813, 0.352, 20.958], [3.705, 4.034, 23.532], [3.458, 9.025, 20.406], [7.037, 8.392, 21.641], [10.701, 9.289, 23.521], [1.348, 2.829, 20.92], [3.7, 1.313, 23.337], [1.214, 6.405, 17.572], [5.455, -0.096, 23.822], [10.705, 7.817, 24.91], [1.952, -0.099, 23.81], [10.694, 1.317, 23.331], [1.778, 0.245, 21.641], [1.214, 1.455, 17.618], [9.884, 7.381, 19.339], [8.953, 1.275, 25.294], [5.455, 5.152, 23.821], [4.579, 1.931, 16.923], [3.706, 7.815, 24.915], [7.215, 6.568, 23.336], [3.708, 6.561, 23.332], [3.707, 9.286, 23.524], [5.449, 3.713, 25.352], [0.907, 8.86, 16.046], [3.523, 5.97, 19.917], [1.954, 6.52, 25.28], [9.201, 2.584, 21.6], [7.874, 2.573, 15.396], [5.691, 2.633, 18.464], [8.964, 6.524, 25.293], [7.204, 4.041, 23.539], [5.525, 7.281, 21.083], [8.953, -0.092, 23.816], [1.954, 5.147, 23.814], [2.725, 3.988, 19.903], [5.448, 1.27, 25.298], [4.519, 4.202, 18.694], [5.46, 6.521, 25.291], [8.954, 3.718, 25.349], [10.704, 4.035, 23.528], [11.066, 4.967, 19.566], [7.21, 7.818, 24.92], [10.7, 2.564, 24.92], [1.956, 8.961, 25.335], [8.498, 4.512, 15.247], [1.802, 0.726, 15.33], [3.271, 9.908, 17.389], [5.295, 0.342, 19.208], [1.869, 3.971, 17.86], [6.424, 6.664, 15.38], [7.449, 0.437, 18.031], [4.357, 0.468, 14.495], [0.565, 4.54, 15.17], [9.661, 6.619, 15.796], [8.518, 8.969, 16.945], [7.083, 2.906, 17.12], [10.302, 0.832, 19.771], [7.432, 9.512, 19.97], [3.983, 7.119, 16.452], [4.452, 2.027, 15.115], [10.634, 1.575, 21.301], [5.55, -0.365, 21.789], [9.788, 5.122, 15.728], [5.996, 2.719, 14.469], [6.223, 6.773, 18.256], [1.881, 5.422, 21.683], [7.449, -0.495, 16.722], [5.623, 7.427, 16.647], [6.794, 0.288, 19.47], [7.621, 0.463, 15.595], [6.07, 9.326, 16.661], [0.786, 5.053, 18.05], [9.806, 2.148, 15.513], [1.702, -0.21, 16.916]]}, "run_times": ["melt and quench of 2 cells with the learned potential PET-MAD, 64 runs (174 atoms): 2,265 to 5,448 s each on 4 vCPUs (AMD EPYC, Intel Xeon).", "r²SCAN relaxation, 127 runs (174 atoms): 117 to 1,138 s each on 16 vCPUs (AMD EPYC, Intel Xeon).", "HSE06 single point, 4 runs (174 atoms): 547 to 857 s each on 16 vCPUs (AMD EPYC)."]}